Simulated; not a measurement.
{"formula": "Y3Al5O12", "space_group": "Ia-3d", "property": "the elastic constants, and the bulk, shear and Young's moduli, in a hybrid", "method": {"name": "small strains in a hybrid, starting from the crystal as relaxed in PBE0", "program": "dft", "run_in": "PBE0", "as_run": ["The DFT code strained the relaxed crystal in PBE0. Its stresses are corrected for a coarse k-mesh by runs of r²SCAN."], "in_general": "The crystal is strained slightly along each independent direction, in the hybrid that relaxed it and its own magnetic order. Each cell's atoms are relaxed on a coarse k-mesh, and r²SCAN's change of stress on a fine one corrects for that, except in a magnetic or correlated insulator, or where a strain nearly closes r²SCAN's gap. The moduli are Hill's means at 0 K. The DFT code relaxes the crystal and each strained cell's atoms, and gives the stresses. Our own scripts combine them and fit the constants."}, "notes": ["The DFT code strained the relaxed crystal in PBE0. Its stresses are corrected for a coarse k-mesh by runs of r²SCAN."], "structure": {"cell": {"a": 11.994}, "sites": [["Y", "24c", 0.125, 0, 0.25], ["Al", "16a", 0, 0, 0], ["Al", "24d", 0.375, 0, 0.25], ["O", "96h", 0.0304, 0.0504, 0.6491]], "relaxed_in": "PBE0", "starting_structure": "a measured one from the Crystallography Open Database"}, "values": {"bulk_modulus_in_GPa": 186, "shear_modulus_in_GPa": 113, "Young's_modulus_in_GPa": 283}, "notes_on_the_results": {"notes": ["Elastic constants in GPa (atoms relaxed under strains of about 1%): C₁₁ = 334, C₁₂ = 113, C₄₄ = 115.", "A polycrystal, by Hill's mean: bulk modulus 186 GPa, shear modulus 113 GPa, Young's modulus 283 GPa, Poisson's ratio 0.25.", "Held at the hybrid's lattice and not its own, and with its atoms relaxed, r²SCAN gives a bulk modulus of 190 GPa and a shear modulus of 114 GPa."]}, "run_times": {"this_calculation": ["r²SCAN relaxation in a fixed cell for the elastic constants, 3 runs (80 atoms, 3×3×3 k-mesh): from 35 s (3 steps) to 68 s (5 steps) on 16 vCPUs (AMD EPYC), summing to 2.3 min.", "PBE0 relaxation in a fixed cell for the elastic constants, 2 runs (80 atoms, 2 k-points, 3 steps): 25 to 26 s each on 16 vCPUs (AMD EPYC).", "r²SCAN single point for the elastic constants, 2 runs (80 atoms, 2 k-points): 9 to 10 s each on 4 vCPUs (AMD EPYC).", "r²SCAN single point for the elastic constants, 2 runs (80 atoms, 3×3×3 k-mesh): 33 to 34 s each on 16 vCPUs (Intel Xeon).", "Together these used 70 vCPU-minutes."]}}